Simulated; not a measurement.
{"formula": "SbAs2Se6", "space_group": "C2/c", "property": "Bader charges", "method": {"name": "r²SCAN+rVV10, with Bader's analysis of the density", "program": "our DFT code", "known_error": "In our tests on over 100 crystals, our DFT code's and VASP's mean charges of an element differed by 0.01 e in the median, and by about 0.3 e at most, in perchlorates, where our DFT code's match a calculation with all the electrons."}, "notes": ["Sites are numbered by element in the order of the structure's list, and are given only where an element's atoms differ by 0.05 e or more.", "A Bader charge is not an oxidation state: in a salt it's usually smaller, and in an alloy it also counts how the atoms share the space.", "Our own script averages the atoms' charges, and gives any maximum of the density on a bond between two like atoms of a non-metal or metalloid to those atoms.", "Electrons between the atoms, as in an electride, count as an atom's unless the density has a maximum there.", "The values leave out spin–orbit coupling."], "values": {"mean_charges_e": {"Sb": 1.03, "As": 0.57, "Se": -0.36}, "charges_of_unlike_sites_e": {"Se1": -0.14, "Se2": -0.51, "Se3": -0.43}, "mean_basin_volumes_Å3": {"Sb": 21.1, "As": 19.1, "Se": 28.1}}, "structure": {"cell": {"a": 13.82, "b": 10.721, "c": 7.001, "beta": 118.49}, "sites": [["Sb", "4e", 0, 0.0921, 0.25], ["As", "8f", 0.2069, 0.4232, 0.3963], ["Se", "8f", 0.0698, 0.4274, 0.6009], ["Se", "8f", 0.1339, 0.1008, 0.7018], ["Se", "8f", 0.1504, 0.2315, 0.1964]], "relaxed_in": "r²SCAN+rVV10", "starting_structure": "a calculated one from the Alexandria database"}, "ground_state": {"method": "r²SCAN+rVV10", "program": "our DFT code", "energy_above_hull_meV_per_atom": 111, "magnetic_order": "none"}, "run_times": {"this_property": ["Our DFT code, r²SCAN+rVV10 single point with Bader charges (18 atoms, 196 k-points): 31 s on 16 vCPUs (AMD EPYC)."]}}